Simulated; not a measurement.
{"title": "Electromigration: the electrons' wind on dissolved Ga as it jumps into a vacancy of W", "method": "Plane-wave PAW DFT, at 570 eV with a Fermi–Dirac smearing of 0.1 eV and no spin–orbit coupling, in a cell of 64 sites at the cold lattice. r²SCAN relaxed this named jump's ends, from shaken starts, and its path, by a nudged elastic band of five images, and searched its start and top for lower electronic states. Other routes through the crystal weren't searched here. On a spline through that band, and with no further relaxation, 9 images (half of them by symmetry) gave self-consistent Hamiltonians on 5×5×5 k-points, which the program projected on s, p and d orbitals on 2×2×2. The highest energy is that of a parabola through the top three. The wind is from our own script, and not from that program. It sets each Hamiltonian into the infinite crystal, solves for the scattered waves at the Fermi level (broadened by 0.06 eV) to all orders, fills them as a current would with one relaxation time for all, and sums their work on the atom and its yielding neighbours. Between images it interpolates the Hamiltonians by a cubic, and takes more points of that wherever the force peaks. PBEsol, RPBE and LAK take the same path, scaled to each one's own volume of the crystal, and start from the same spin state. This is a jump in the bulk, whereas atoms in a thin line mostly move along its boundaries and faces. LAK's energies aren't given.", "our tests": "From cells of 64 sites to ones of 108 or 125, r²SCAN's K changed by 1 to 11% for the own atoms of Al, Cu and Mo, by 9 µΩ·cm (over half of a value near zero) for Rh's, and by 40% for Ni in NiAl. From about 100 sites to twice as many, it changed by 7% for that jump and by 4% for one of Al in CuAl2. Twice as many images changed it by 2% or less for Mn in Cu and Nb in Al3Nb, by 3 and 12 µΩ·cm (17% and nearly all, of values near zero) for Ir in IrAl and Rh in RhSi, and by 6 to 48% for Co in Cu, Rh, Ir, W and Co2Si, whose electronic state seems to switch on the way. A band of 11 images changed it by at most 5% in five crooked jumps, and twice the broadening raised Mo's by 11%. On unrelaxed jumps in PBEsol, a rough second route through the program's own linear response gave the force at the top within about 15% in Cu and Al and 35% in Mo. The single relaxation time is untested, and matters most where electrons and holes nearly cancel.", "lab check": "This method missed its lab check. Against 14 firmly measured effective charges times resistivities, nearly all in noble or simple metals, the main method had the wrong sign in 1 (sodium, whose cold cell distorted), and erred by a factor of 1.7 on average, with a wrong sign counted as tenfold. Against 14 less certain ones it had the wrong sign in 4, and the factor was 3.3. In transition metals its sign was wrong in 3 of 4. Most measurements include the direct force, and laboratories differ severalfold. We found none for Ru, Mo, Rh, Ir, W or a compound.", "host": {"formula": "W", "structure": "bcc", "space group": "Im-3m (229)", "a, b and c in r²SCAN, Å": [3.169, 3.169, 3.169]}, "jump": {"sites": "from the W site to another", "length, Å": 2.74, "in units of a, b and c": [0.5, 0.5, 0.5]}, "result": {"about": "K is the current's work over the whole jump, divided by the jump's length, the charge e and the current density. It's negative where the atom is pushed along the electrons' flow, towards the anode, and K over the metal's resistivity is the wind's part of this jump's effective charge Z*. The field's direct force isn't in it. An element's measured Z* combines all the jumps that carry it through the crystal, and a solute's also has the flow of vacancies around it.", "the wind's coefficient K, in µΩ·cm, for a current along the jump": {"r²SCAN": 22, "PBEsol": 27, "RPBE": 25, "LAK": 10}, "K with the Fermi level 0.05 eV lower and higher, in r²SCAN": [19, 25], "direction": "The direction is uncertain, as a value lies within 20 µΩ·cm of zero or changes sign with the Fermi level. K's real sign may be the opposite, since this method often had the wrong sign against the few, uncertain measurements in transition metals.", "the size of its mean force at 10 MA/cm², in r²SCAN, eV/µm": 0.022, "the highest energy over the start, with no current, eV": {"r²SCAN": 0.31, "PBEsol": 0.25, "RPBE": 0.21}, "rates": {"about": "The common logarithm of (kT/h) exp(−E/kT), per second, for this jump once the vacancy is there, with the highest energy as E. The prefactor is assumed, so it may be a power of ten or two off. In our tests, larger cells changed such barriers by up to 7%, or by up to about 2.5 powers of ten at 105 °C.", "105 °C": {"r²SCAN": 8.8, "PBEsol": 9.6, "RPBE": 10.1}, "400 °C": {"r²SCAN": 10.8, "PBEsol": 11.3, "RPBE": 11.6}}}, "along the path, in r²SCAN": {"the atom's progress along the jump at each image, Å": [0.22, 0.51, 0.79, 1.08, 1.37, 1.66, 1.95, 2.24, 2.53], "energy at each image, eV": [0.0, 0.07, 0.19, 0.28, 0.31, 0.28, 0.19, 0.07, 0.0], "K in each stretch between images, µΩ·cm": [57, 20, 10, 19, 19, 10, 20, 57], "its nearest atoms in r²SCAN, Å": {"at the start": ["3 W at 2.72", "3 W at 2.81", "1 W at 2.97", "3 W at 3.01"], "at the top": ["6 W at 2.65"]}, "the whole defect's resistivity, µΩ·cm per at.%": {"by our script, with Ziman's formula, along the jump": {"at the start": 18.0, "at the middle image": 17.3}}}, "series": ["The electrons' wind on dissolved Ga in conductors for wiring", "The electrons' wind on atoms that jump 2.74 Å into a vacancy of W"], "structures, in r²SCAN": {"crystal": {"primitive vectors, Å": [[-1.5845, 1.5845, 1.5845], [1.5845, -1.5845, 1.5845], [1.5845, 1.5845, -1.5845]], "atoms, Å": ["W 0 0 0"], "supercell, in primitive vectors": [[4, 0, 0], [0, 4, 0], [0, 0, 4]]}, "the jump's two sites, Å": [[0.0, 0.0, 0.0], [1.5845, 1.5845, 1.5845]], "the atom and its nearest at the start, from its first site": ["Ga 0.126 0.126 0.125", "W 1.608 1.61 -1.604", "W -1.603 1.609 1.607", "W 1.611 -1.604 1.61", "W 1.589 -1.572 -1.572", "W -1.572 -1.572 1.59", "W -1.575 1.589 -1.574", "W -1.59 -1.59 -1.589", "W 3.129 0.018 0.019", "W 0.02 0.017 3.129", "W 0.016 3.13 0.016", "W -0.004 -0.003 -3.142", "W -3.142 -0.003 -0.004", "W -0.003 -3.142 -0.002", "W 3.147 3.146 0.012", "W 0.012 3.147 3.147", "W 3.149 0.012 3.149"], "the atom and its nearest at the top, from its first site": ["Ga 0.792 0.792 0.792", "W -1.598 1.604 1.603", "W 1.603 1.604 -1.599", "W 3.183 -0.019 -0.018", "W -0.019 -0.02 3.184", "W 1.607 -1.599 1.605", "W -0.022 3.183 -0.021", "W -1.559 -1.56 1.568", "W 3.144 3.144 0.016", "W 0.016 3.145 3.144", "W 1.568 -1.56 -1.56", "W -1.562 1.569 -1.562", "W 3.147 0.016 3.147", "W -0.003 -3.145 -0.002", "W -3.145 -0.002 -0.003", "W 4.73 1.587 1.588", "W 1.587 4.73 1.586", "W 1.588 1.587 4.73", "W -0.003 -0.002 -3.145", "W -1.578 -1.577 -1.577", "W 3.162 3.162 3.162"]}, "run_times": ["r²SCAN relaxation of the perfect crystal (1 atoms): 5 s on 8 vCPUs (AMD EPYC).", "r²SCAN relaxations and nudged elastic band in the DFT code (63 atoms): 8,424 s on 16 vCPUs (Intel Xeon).", "r²SCAN single points along a jump, with their models in local orbitals, in the DFT code (63 atoms): 733 s on 16 vCPUs (Intel Xeon).", "PBEsol stresses of the perfect crystal, for its volume, in the DFT code (1 atoms): 7 s on 8 vCPUs (AMD EPYC).", "PBEsol single points along a jump, with their models in local orbitals, in the DFT code (63 atoms): 794 s on 16 vCPUs (Intel Xeon 6975P-C).", "RPBE stresses of the perfect crystal, for its volume, in the DFT code (1 atoms): 7 s on 8 vCPUs (AMD EPYC).", "RPBE single points along a jump, with their models in local orbitals, in the DFT code (63 atoms): 629 s on 16 vCPUs (Intel Xeon).", "LAK stresses of the perfect crystal, for its volume, in the DFT code (1 atoms): 7 s on 8 vCPUs (AMD EPYC).", "LAK single points along a jump, with their models in local orbitals, in the DFT code (63 atoms): 930 s on 16 vCPUs (Intel Xeon).", "r²SCAN residual resistivity in the DFT code (63 atoms): 88 s on 16 vCPUs (AMD EPYC)."]}